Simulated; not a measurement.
{"formula": "Na2CaUF8", "space_group": "I-4m2", "property": "magnetic ground state among collinear orders", "method": {"name": "r²SCAN+U (U = 1 eV on uranium)", "program": "dft", "known_error": "On oxides and halides of Ce and uranium we have tested it on only two measured magnets, which are too few to give its error."}, "notes": ["The moments are spins alone, and a site's is that within a sphere whose radius is about 0.4 of its atom's shortest bond.", "The values with spin–orbit coupling rest on a further run, with no atom moved and the spins started along c. All the others leave it out. A small change in an actinide's spin doesn't show that the coupling matters little.", "The moments on uranium are the spins alone, without the orbital moment, which opposes the spin and is usually as large or larger. The real moments on uranium, and their order, may be quite different, or they may vanish.", "In our tests on UO₂, CeO₂ and CeF₃, the gap in r²SCAN+U was about 1 to 3 eV too narrow (against the measured gaps in Chen and Kaltsoyannis, J. Phys. Chem. C 126, 11426, 2022; Lukens et al., Chemical Science, 2023; and Itoh et al., Journal of Luminescence, 2009).", "With spin–orbit coupling a gap in r²SCAN+U is usually too narrow, so it needn't be nearer the real one than the gap without."], "caution": "Some of these results are doubtful; see the notes after them.", "structure": {"cell": {"a": 5.473, "c": 10.9}, "sites": [["Na", "2a", 0, 0, 0], ["Na", "2c", 0, 0.5, 0.25], ["Ca", "2b", 0, 0, 0.5], ["U", "2d", 0, 0.5, 0.75], ["F", "16j", 0.2363, 0.2551, 0.6275]], "relaxed_in": "r²SCAN+U (U = 1 eV on uranium)", "starting_structure": "a calculated one from the Alexandria database"}, "values": {"magnetic_order": "ferromagnetic", "kind_of_order_is_decided_in_this_method": false, "net_moment_μB_per_formula_unit": 2.0, "magnetisation_T": 0.14, "site_moments_μB": {"U": 1.7}, "with_spin_orbit": {"sizes_of_spin_moments_μB": {"U": 1.61}, "net_spin_moment_μB_per_formula_unit": 1.9}, "without_it_on_the_same_k_points": {"sizes_of_spin_moments_μB": {"U": 1.7}, "net_spin_moment_μB_per_formula_unit": 2.0}, "list_of_orders": [{"order": "spins opposed in none of the U–U pairs at 5.47 Å and all at 6.63 Å", "energy_meV_per_magnetic_atom": -0.1}, {"order": "spins opposed in all of the U–U pairs at 5.47 Å and half at 6.63 Å", "energy_meV_per_magnetic_atom": -0.1}, {"order": "spins opposed in half of the U–U pairs at 5.47 Å and half at 6.63 Å", "energy_meV_per_magnetic_atom": 0.0}, {"order": "parallel spins", "energy_meV_per_magnetic_atom": 0}]}, "ground_state": {"method": "r²SCAN+U", "program": "dft", "energy_above_hull_meV_per_atom": 9}, "notes_on_the_results": {"notes": ["By their coarse meshes of k-points, the list's energies can be several meV off.", "The lowest orders that were compared lie within 1 meV per magnetic atom of each other, so in this method the crystal would order only below about 10 K, if at all, unless other pairs of spins couple more strongly.", "The magnetic order is undecided, since the lowest states are too close to rank with confidence. One of them has opposed spins and no net moment, and the values are for another.", "This is the lowest state found from seven collinear starts. The list's distances and energies, per U, are from rougher runs with fewer k-points, on the structure relaxed from parallel spins. With the full k-points, and relaxed only where that promised a gain, the best other state lies within 0.1 meV per U of it. The list leaves out further states, from 0.0 up.", "An order of the f orbitals strains the crystal by up to 1.1% and shifts atoms by up to 0.03 Å, which is averaged out in the structure that is given. Before that averaging, U has 8 F (4 at 2.27 and 4 at 2.32 Å).", "The electrons with a U may settle in several states, and this is the lowest that a search found in this cell. The orbitals with a U have less symmetry than the starting structure, and the atoms were free to follow. An order of f orbitals can distort a crystal far more here than it really does. A run that starts from free atoms' orbitals, with high parallel spins, ends instead in a metal. That lies 38 meV per atom above the lowest state that a search of the orbitals finds, with both on a starting guess that a learned potential had relaxed and DFT hadn't."]}}